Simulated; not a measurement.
{"formula": "Ga2(SO4)(TeO3)(OH)2", "space_group": "P2_1/m", "property": "band gap", "method": {"name": "HSE06, without phonons or spin–orbit coupling, but for the values that name the coupling", "program": "dft"}, "notes": ["HSE06's band edges were sought on its k-mesh, at points where the ground state's bands lie at or near their edges, and where its own levels pointed to a narrower gap. So a place that symmetry doesn't fix is usually taken from those bands, and is only rough.", "The change that spin–orbit coupling makes to the gap is from HSE06 made self-consistent with it.", "Coordinates of k are in the reciprocal axes of the conventional cell."], "structure": {"cell": {"a": 5.004, "b": 9.725, "c": 6.938, "beta": 93.86}, "sites": [["Ga", "4f", 0.2422, 0.0771, 0.4438], ["H", "4f", 0.167, -0.0378, 0.7772], ["Te", "2e", 0.8122, 0.25, 0.6955], ["S", "2e", 0.4624, 0.25, 0.0992], ["O", "2e", 0.0722, 0.25, 0.495], ["O", "2e", 0.3887, 0.25, 0.8906], ["O", "2e", 0.7522, 0.25, 0.1382], ["O", "4f", 0.0679, 0.0178, 0.6808], ["O", "4f", 0.3422, 0.1244, 0.1849], ["O", "4f", 0.4031, 0.6103, 0.433]], "relaxed_in": "r²SCAN+rVV10", "starting_structure": "a measured one from the Crystallography Open Database"}, "values": {"band_gap_eV": 6.04, "gap_type": "indirect", "valence_top_at": "zone-boundary point k = (0.5, 0, −0.5)", "conduction_bottom_at": "near k = (0, 0.44, 0.44)", "least_direct_gap_eV": 6.08, "least_direct_gap_at": "near k = (0.5, 0.39, −0.5)", "band_gap_with_spin_orbit_eV": 5.94, "gap_type_with_spin_orbit": "indirect, but nearly direct", "least_direct_gap_with_spin_orbit_eV": 5.96}, "ground_state": {"method": "r²SCAN+rVV10", "program": "dft", "energy_above_hull_meV_per_atom": 0, "band_gap_eV": 4.96, "band_gap_with_spin_orbit_eV": 4.86, "magnetic_order": "none"}, "notes_on_the_results": {"on_the_method": {"known_error": "In our tests on 19 crystals other than halides to which it gave over 6 eV, HSE06 missed the measured gap, mostly an edge of absorption, by 0.65 eV on average, and was usually too narrow."}}, "run_times": {"this_property": ["HSE06 single point with band energies, 2 runs (30 atoms): 25 s (12 k-points, bands at 2 k-points) and 40 s (16 k-points, bands at 6 k-points) on 16 vCPUs (AMD EPYC).", "HSE06+SOC single point with band energies (30 atoms, 12 k-points, bands at 2 k-points): 1.8 min on 32 vCPUs (AMD EPYC).", "Together these used 75 vCPU-minutes."]}}